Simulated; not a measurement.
{"formula": "Cu2AlBr6", "space_group": "C2/m", "property": "relaxed structure and formation energy", "method": {"name": "r²SCAN+U+rVV10 (U = 3 eV on Cu)", "program": "dft", "known_error": "On oxides, oxysalts and halides of mono- and divalent Cu in our tests, each left out of the fit of its elements' energies, it missed measured formation enthalpies by 0.02 eV per atom on average. Its competing phases and elements may have used any of our builds. Put on one zero, their energies agreed within 0.13 meV per atom in nine of ten, but about one magnetic run in fifty ended in another state."}, "notes": ["The hull is built from a list of measured and predicted phases of these elements, in the same method. Most of those were relaxed by a learned potential and then loosely by DFT, which in a few left the potential's cell as it was.", "The energies of the metals with a U, and of O₂, F₂ and Cl₂, each have a shift that is fitted to measured formation enthalpies.", "A label such as Cu1 counts that element's sites, in the structure's order.", "The formation energy is relative to Cu's fitted energy, fcc Al and solid Br₂.", "Our list of phases has no other structure of this formula, so none was compared.", "In our tests on five chlorides and bromides, the gap in r²SCAN with a U was up to 1.5 eV too narrow.", "r²SCAN+U+rVV10 can choose the wrong magnetic order, or give one to a crystal that really has none."], "caution": "Some of these results are doubtful; see the notes after them.", "structure": {"cell": {"a": 13.95, "b": 12.747, "c": 6.247, "beta": 113.65}, "sites": [["Cu", "4i", 0.1942, 0, 0.0818], ["Cu", "4i", 0.3045, 0, 0.7703], ["Al", "4g", 0, 0.2464, 0], ["Br", "4i", 0.1544, 0, 0.4185], ["Br", "4i", 0.3739, 0, 0.1745], ["Br", "8j", 0.0985, 0.1543, 0.8395], ["Br", "8j", 0.1163, 0.3373, 0.3227]], "relaxed_in": "r²SCAN+U+rVV10 (U = 3 eV on Cu)", "before_relaxation": {"source": "a calculated one from the Alexandria database", "space_group": "C2/c", "cell": {"a": 14.183, "b": 13.985, "c": 6.881, "beta": 116.24}, "sites": [["Cu", "8f", 0.2234, 0.0679, 0.4169], ["Al", "4e", 0, 0.2788, 0.25], ["Br", "8f", 0.0978, 0.3738, 0.5522], ["Br", "8f", 0.1044, 0.1858, 0.1386], ["Br", "8f", 0.2043, 0.0811, 0.7388]]}}, "values": {"formation_energy_eV_per_atom": -0.786, "energy_above_hull_meV_per_atom": 49, "band_gap_eV": 0.45, "gap_is_direct": false, "least_direct_gap_eV": 0.51, "density_g_per_cm3": 4.14, "volume_Å3_per_atom": 28.27, "magnetic_order": "antiferromagnetic", "kind_of_order_is_decided_in_this_method": false, "net_moment_μB_per_formula_unit": 0.0, "dimensions_of_bonding": 3, "is_polar": false, "nearest_neighbours_Å": {"Cu–Br": 2.31, "Al–Br": 2.32}, "neighbours": {"Cu1 and Cu2": "4 Br at 2.31 to 2.52 Å and 1 Cu at 2.93 Å [CuBr₄, with angles of 95 to 148°]", "Al": "4 Br (2 at 2.32 and 2 at 2.33 Å) [AlBr₄ tetrahedron, angles 102 to 120°]", "Br1": "2 Cu at 2.35 and 2.38 Å (113° apart)", "Br2": "2 Cu at 2.31 and 2.34 Å (78° apart)", "Br3 and Br4": "1 Al at 2.32 to 2.33 Å and 1 Cu at 2.51 to 2.52 Å (Al–Br–Cu 114 to 115°)"}, "lowest_mixture_of_other_formulas": [{"formula": "CuAlBr4", "space_group": "P-42c", "share_of_atoms": 0.667, "formation_energy_eV_per_atom": -1.027, "structure_is_from": "the Materials Project"}, {"formula": "CuBr2", "space_group": "C2/m", "share_of_atoms": 0.333, "formation_energy_eV_per_atom": -0.451, "structure_is_from": "the Materials Project"}], "energy_above_that_mixture_meV_per_atom": 49}, "notes_on_the_results": {"notes": ["DFT reaches this structure both by itself and after a learned potential has taken the relaxation's first steps. No distortion of lower symmetry was looked for, except any that an order of spins or orbitals brings, so the crystal may be unstable against one.", "The crystal's relaxation began in space group C2/c with 18 atoms in the primitive cell, and didn't keep that symmetry.", "Through its 4 Br, each Cu shares corners with 2 Cu (Cu–Br–Cu 78 to 113°) and 2 Al. Through its 4 Br, Al shares corners with 4 Cu.", "The magnetic order is undecided, since the lowest states are too close to rank with confidence.", "The gap depends on the order: in r²SCAN+U+rVV10 and on the same k-points, another state, with a net moment of 1.0 μB per formula unit, has a gap that is 0.10 eV narrower.", "Occupations of the d shells' natural orbitals, out of 1 for each spin, with U = 3 eV on Cu: Cu1, majority 1.00 × 3, 0.99 × 2 and minority 1.00 × 2, 0.99, 0.98, 0.83; Cu2, majority 1.00 × 4, 0.99 and minority 1.00 × 3, 0.99, 0.68.", "The electrons with a U may settle in several states, and this is the lowest that a search found in this cell.", "The band gap is indirect, from the zone-boundary point k = (1, 0, −0.5) to the zone-boundary point k = (0, 0, 0.5). The least direct gap lies at a point near k = (0.14, 0.15, −0.49). Here k is in the reciprocal axes of the conventional cell."]}, "run_times": {"relaxation_and_ground_state": ["The learned potential PET-MAD, first guess at the structure, which DFT may not use (18 atoms): 13 s on 4 vCPUs (Intel Xeon).", "r²SCAN+U+rVV10 single point, 72 runs: from 7 s (18 atoms, 32 k-points, spin-polarised, light settings) to 3.1 min (72 atoms, 12 k-points, spin-polarised, light settings) on 16 vCPUs, summing to 36 min.", "r²SCAN+U+rVV10 single point (18 atoms, 36 k-points, light settings): 13 s on 4 vCPUs (Intel Xeon).", "r²SCAN+U+rVV10 search for the lowest filling of the orbitals, 3 runs (18 atoms, spin-polarised, light settings): from 32 s (6 k-points) to 12 min (9 k-points) on 4 vCPUs, summing to 17 min.", "r²SCAN+U+rVV10 search for the lowest filling of the orbitals (72 atoms, 4 k-points, spin-polarised, light settings): 2.7 min on 16 vCPUs (Intel Xeon).", "r²SCAN+U+rVV10 relaxation, 25 runs: from 18 s (18 atoms, 32 k-points, spin-polarised, 2 steps) to 11 min (72 atoms, 12 k-points, spin-polarised, 6 steps) on 16 vCPUs, summing to 64 min.", "r²SCAN+U+rVV10 relaxation, 2 runs (72 atoms, 48 k-points, spin-polarised, 2 steps): 4.3 to 6.9 min each on 32 vCPUs.", "r²SCAN+U+rVV10 single point with band energies, 3 runs (18 atoms, 96 k-points, spin-polarised): from 65 s (bands at 88 k-points) to 1.9 min (bands at 186 k-points) on 16 vCPUs, summing to 4.8 min.", "Together these used 36 vCPU-hours."]}}